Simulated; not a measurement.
{"formula": "SiC", "space_group": "P6_3mc", "property": "point defect", "of": {"defect": "P on C's site", "site": ["C", "2a", 0, 0, 0.1874]}, "method": {"name": "HSE06 supercell at one k-point, with the atoms relaxed from where r²SCAN left them after a search in PBEsol, and corrected for its size, with r²SCAN's changes of energy in a larger supercell of 184 atoms", "program": "VASP 6.6.1, with our DFT code for the band gap and the permittivities, and pydefect 0.10.1 for the correction", "known_error": "Twenty donors' levels were 0.13 eV from measured ones on average, but the eight deeper than 0.1 eV were 0.3 off and the worst 1.2; those tests had no larger supercell and no relaxation in the hybrid."}, "notes": ["A DX centre isn't ruled out, since the search has missed that deep state of charge −1 in other such donors. Only the nearest neighbours are listed, so longer bonds may be left out. An element's sites are numbered in the order in which the structure lists them.", "The remaining notes are on the crystal's structure and ground state.", "A crystal with this formula and space group has been made, but this one began from another, predicted structure, and needn't have the same arrangement of atoms.", "The gap in r²SCAN is typically 20 to 30% too narrow, by our tests."], "caution": "Some of these results are doubtful; see the notes after them.", "values": {"host_band_gap_eV": 3.14, "stable_charges": [1, 0], "further_charges_may_be_stable": true, "transition_levels": [{"charges": "+1/0", "above_valence_band_eV": 3.09, "below_conduction_band_eV": 0.05, "kind": "shallow donor"}]}, "measured": ["Measured on SiC (4H, P63mc): defect level below the conduction band 120 meV (for P, donor, cubic site).", "Measured on SiC (4H, P63mc): defect level below the conduction band 93 meV (for P, donor, deeper of two levels).", "Measured on SiC (4H, P63mc): defect level below the conduction band 60 meV (for P, donor, hexagonal site)."], "structure": {"cell": {"a": 3.078, "c": 10.076}, "sites": [["Si", "2a", 0, 0, 0], ["Si", "2b", "1/3", "2/3", 0.2501], ["C", "2a", 0, 0, 0.1874], ["C", "2b", "1/3", "2/3", 0.4381]], "relaxed_in": "r²SCAN", "starting_structure": "a calculated one from the Alexandria database"}, "ground_state": {"method": "r²SCAN", "program": "our DFT code", "energy_above_hull_meV_per_atom": 0, "magnetic_order": "none"}, "notes_on_the_results": {"notes": ["Charges from +1 to −1 were calculated, in a supercell of 96 atoms whose images lie 10.1 Å apart. There, at one mean-value k-point, away from Γ, VASP relaxed 18 defect structures with PBEsol, and then, with r²SCAN, the best at each charge that the defect held. A relaxation stops, often at its first step in the second functional, once it is predicted to gain under 4 meV more in the first or 8 meV in the second, and that gain is counted. One that runs out of steps may have up to 50 meV left. The size correction (after Kumagai and Oba) uses a static permittivity of 9.8 to 10.4 by axis. Each of two sites of C had its own search through the charges. The numbers here are for the site C1, on which the defect costs least in r²SCAN, to within 0.05 eV, at a charge of +1.", "VASP then relaxed the perfect cell and two of the defect's structures in HSE06, on the same lattice. The perfect cell's atoms hardly moved. The valence-band top is the perfect cell's highest level, moved by r²SCAN's step from its k-point to the true top, and the gap of 3.1 eV is HSE06's by our DFT code.", "With r²SCAN, VASP also relaxed the states that are stable or nearly so in a larger supercell, of 184 atoms whose images lie 13.0 Å apart, and corrected them likewise. That changed their energies by −0.04 eV at +1. HSE06 wasn't run in that cell, and its energies at those charges are given the same changes.", "As the Fermi level rises through the gap, the defect's charge goes from +1 to 0. (+1/0) is shallow: no deeper state of its electron was found, and a hydrogen-like model with a calculated band mass of 0.35 free-electron masses binds it by roughly 0.049 eV. No negative state was found to be stable in the gap.", "Counting from the valence-band top, the study from r²SCAN's energies, in the same gap, has (+1/0) shallow, about 0.049 eV from the conduction-band bottom by a hydrogen-like model.", "At a charge of +1, it has 4 Si at 2.15 Å, where C had 4 Si at 1.89 Å.", "The defect's own relaxation in HSE06 gained 0.00 eV at +1 and 0.01 eV at 0.", "The levels on the other site are only for information, and are from r²SCAN's energies in the first supercell, counted from HSE06's valence-band top. On C2 it costs as much in mid-gap, and has (+1/0) shallow, about 0.049 eV from the conduction-band bottom by a hydrogen-like model.", "A shallow level's depth isn't the hybrid's own, since the model takes its mass and permittivity from the study in r²SCAN. HSE06 often makes so wide a gap too narrow, by a few tenths of an eV or, in the widest, by over 2 eV, so levels may lie further from one edge or both than is given, and one just inside the true gap may be missed.", "The remaining notes are on the crystal's structure and ground state.", "Another structure of this formula is level with the crystal within the error of its estimate. The estimate rests on a stored DFT result in VASP's r²SCAN, shifted by a fit to the scale of our DFT code's r²SCAN. Only the shift depends on a structure that a learned potential relaxed."]}, "run_times": {"this_property": ["Our DFT code, r²SCAN single point (8 atoms, 192 k-points): 10 s on 4 vCPUs (Intel Xeon).", "Our DFT code, HSE06 single point with band energies (8 atoms, 192 k-points, bands at 2 k-points): 10 s on 16 vCPUs (Intel Xeon).", "Our DFT code, r²SCAN single point with band energies (8 atoms, 300 k-points, bands at 4 k-points): 7 s on 4 vCPUs (Intel Xeon).", "Our DFT code, r²SCAN DFPT Γ-point phonons, permittivity and Born charges with their ground state (8 atoms, 192 k-points, 192-point k-mesh for the density and further k-points of its own for the field's response): 13 s on 16 vCPUs (Intel Xeon).", "pydefect, finite-size charge corrections, 18 runs: 2 to 4 s each on 4 vCPUs (AMD EPYC), summing to 48 s.", "Its runs, timed or not, include those on the perfect crystal, and the semilocal search for the defect's structures."]}}